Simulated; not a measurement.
{"formula": "C12H17OP", "space_group": "P2_1", "property": "spin–orbit splittings at the band edges", "method": {"name": "r²SCAN with spin–orbit coupling", "program": "dft", "known_error": "In our tests on 11 semiconductors with no atom heavier than tellurium, r²SCAN's split-off energies were typically 5% under the measured ones (in Carrier and Wei, arXiv:cond-mat/0403409), while its gaps are usually too narrow, and its spin splittings have had only one test against measurement (Sakano et al., arXiv:1205.3005)."}, "notes": ["The bands, and so the gap, were made self-consistent with spin–orbit coupling, with no atom moved.", "Coordinates of k are in the reciprocal axes of the conventional cell.", "The remaining notes are on the crystal's structure and ground state.", "In a crystal of molecules, the gap in r²SCAN+rVV10 was typically 35 to 45% narrower than by G₀W₀ in our tests."], "values": {"r²SCAN_gap_without_the_coupling_eV": 4.07, "r²SCAN_gap_with_the_coupling_eV": 4.07, "valence_top_at": "near k = (0.5, 0.46, −0.5)", "conduction_bottom_at": "zone-boundary point k = (0.5, 0, −0.5)", "valence_spin_splitting_meV": 0, "conduction_spin_splitting_meV": 0, "conduction_spin_splitting_coefficient_α_eV_Å": "under 0.05"}, "structure": {"cell": {"a": 6.261, "b": 7.313, "c": 11.843, "beta": 100.49}, "sites": [["C", "2a", 0.0023, 0, 0.1368], ["C", "2a", 0.0489, 0.8759, 0.4263], ["C", "2a", 0.1394, 0.8791, 0.5425], ["C", "2a", 0.1521, 0.7805, 0.3491], ["C", "2a", 0.1525, 0.1492, 0.1953], ["C", "2a", 0.242, 0.5373, 0.8732], ["C", "2a", 0.2484, 0.2136, 0.8166], ["C", "2a", 0.3016, 0.0163, 0.8502], ["C", "2a", 0.3338, 0.7878, 0.5822], ["C", "2a", 0.3454, 0.6874, 0.3899], ["C", "2a", 0.3593, 0.3559, 0.9028], ["C", "2a", 0.4364, 0.6913, 0.5062], ["H", "2a", 0.0309, 0.9805, 0.0488], ["H", "2a", 0.0578, 0.9538, 0.6014], ["H", "2a", 0.1024, 0.4481, 0.6031], ["H", "2a", 0.1258, 0.1744, 0.2827], ["H", "2a", 0.1247, 0.2782, 0.1481], ["H", "2a", 0.2068, 0.9204, 0.7907], ["H", "2a", 0.2639, -0.0119, 0.9349], ["H", "2a", 0.2747, 0.5882, 0.7908], ["H", "2a", 0.2935, 0.6417, 0.9383], ["H", "2a", 0.2925, 0.2428, 0.7329], ["H", "2a", 0.3233, 0.1122, 0.2005], ["H", "2a", 0.342, 0.3147, 0.9897], ["H", "2a", 0.4062, 0.7923, 0.6726], ["H", "2a", 0.4209, 0.6103, 0.3295], ["H", "2a", 0.4746, -0.009, 0.8536], ["H", "2a", 0.4135, 0.1186, 0.4627], ["H", "2a", 0.533, 0.3615, 0.9013], ["P", "2a", 0.0409, 0.7679, 0.197], ["O", "2a", 0.1703, 0.6416, 0.1365]], "relaxed_in": "r²SCAN+rVV10", "starting_structure": "a measured one from the Crystallography Open Database"}, "ground_state": {"method": "r²SCAN+rVV10", "program": "dft", "energy_above_hull_meV_per_atom": 91, "magnetic_order": "none"}, "notes_on_the_results": {"notes": ["Without the coupling, neither edge is a threefold level that lies clear of the other bands, so no split-off energy is given.", "Spins at the valence edge: the band's two branches lie within 1 meV of each other. At the zone-boundary point k = (0.5, 0.5, −0.5) the level is fourfold, or nearly, so no one linear coefficient describes it. In the directions that were tried, a step of 0.004 Å⁻¹ parts the two levels nearest the gap as an α of up to 0.06 eV Å would, which doesn't count.", "Spins at the conduction edge: the band's two branches lie within 1 meV of each other. Near the zone-boundary point k = (0.5, 0, −0.5) they have no splitting that is linear in k, or one with a coefficient under 0.05 eV Å.", "The remaining notes are on the crystal's structure and ground state.", "Its volume ends 8% smaller than in the measured structure from which it began. The calculation leaves out thermal and zero-point expansion."]}, "run_times": {"this_property": ["r²SCAN single point, 2 runs (62 atoms): 10 s (24 k-points) and 17 s (72 k-points) on 16 vCPUs (AMD EPYC).", "r²SCAN single point with band energies, 3 runs (62 atoms, 24 k-points): from 23 s (bands at 34 k-points) to 37 s (bands at 75 k-points) on 16 vCPUs (AMD EPYC), summing to 89 s.", "r²SCAN+SOC single point with band energies (62 atoms, 24 k-points, with a search for the band edges over many further k-points): 2.2 min on 16 vCPUs (AMD EPYC).", "Together these used 66 vCPU-minutes."]}}